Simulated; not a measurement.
{"formula": "PdAu3Al", "space_group": "C2/m", "property": "relaxed structure and formation energy", "method": {"name": "r²SCAN", "program": "dft", "known_error": "On alloys and other crystals with few anions or none in our tests, it missed measured formation enthalpies by 0.05 eV per atom and volumes by 1.5% on average. Its competing phases and elements may have used any of our builds. Put on one zero, their energies agreed within 0.13 meV per atom in nine of ten, but about one magnetic run in fifty ended in another state."}, "notes": ["A learned potential took the relaxation's first steps, and DFT finished it. No distortion of lower symmetry was looked for, except any that an order of spins or orbitals brings, so the crystal may be unstable against one.", "The values with spin–orbit coupling rest on a further run, with no atom moved. All the others leave it out.", "The hull is built from a list of measured and predicted phases of these elements, in the same method. Most of those were relaxed by a learned potential and then loosely by DFT, which in a few left the potential's cell as it was.", "In our tests the cohesive energies of 22 transition metals missed by 0.4 eV per atom on average, and a compound carries its elements' errors in proportion.", "The states at the Fermi level are averaged over about 0.1 eV.", "A label such as Au1 counts that element's sites, in the structure's order.", "The formation energy is relative to fcc Pd (ferromagnetic in r²SCAN, unlike the real metal; the moments lower that metal by about 10 meV per Pd atom), fcc Au and fcc Al.", "Our list of phases has no other structure of this formula, so none was compared."], "structure": {"cell": {"a": 12.047, "b": 2.94, "c": 9.361, "beta": 98.55}, "sites": [["Pd", "4i", 0.041, 0, 0.162], ["Au", "4i", 0.1161, 0, 0.4601], ["Au", "4i", 0.2549, 0, 0.7317], ["Au", "4i", 0.3504, 0, 0.0401], ["Al", "4i", 0.4364, 0, 0.3185]], "relaxed_in": "r²SCAN", "before_relaxation": {"source": "a calculated one from the Alexandria database", "space_group": "C2/m", "cell": {"a": 12.103, "b": 2.982, "c": 9.436, "beta": 98.08}, "sites": [["Pd", "4i", 0.0417, 0, 0.162], ["Au", "4i", 0.1169, 0, 0.4604], ["Au", "4i", 0.2544, 0, 0.733], ["Au", "4i", 0.3505, 0, 0.0416], ["Al", "4i", 0.4378, 0, 0.3196]]}}, "values": {"formation_energy_eV_per_atom": -0.321, "energy_above_hull_meV_per_atom": 52, "cohesive_energy_eV_per_atom": 3.91, "band_gap_eV": 0.0, "states_at_fermi_level_per_eV_per_atom": 0.28, "unenhanced_sommerfeld_coefficient_mJ_per_K2_per_mol_of_atoms": 0.66, "density_g_per_cm3": 14.67, "volume_Å3_per_atom": 16.4, "magnetic_order": "none", "formation_energy_with_spin_orbit_eV_per_atom": -0.327, "band_gap_with_spin_orbit_eV": 0.0, "states_at_fermi_level_with_spin_orbit_per_eV_per_atom": 0.28, "dimensions_of_bonding": 3, "is_polar": false, "nearest_neighbours_Å": {"Pd–Al": 2.54, "Au–Al": 2.66}, "neighbours": {"Pd": "2 Al at 2.54 Å (71° apart), 7 Au at 2.80 to 2.91 Å and 3 Pd (2 at 2.94 and 1 at 3.05 Å) [cuboctahedron]", "Au1": "4 Al (2 at 2.69 and 2 at 2.78 Å), 1 Pd at 2.80 Å and 6 Au (1 at 2.83, 4 at 2.94 and 1 at 3.00 Å)", "Au2": "2 Al at 2.72 Å, 8 Au (1 at 2.83, 5 at 2.94 and 2 at 3.02 Å) and 2 Pd at 2.91 Å [cuboctahedron]", "Au3": "1 Al at 2.66 Å, 4 Pd (2 at 2.82 and 2 at 2.86 Å) and 7 Au (2 at 2.84, 3 at 2.94 and 2 at 3.02 Å) [cuboctahedron]", "Al": "2 Pd at 2.54 Å, 7 Au at 2.66 to 2.78 Å and 2 Al at 2.94 Å"}, "lowest_mixture_of_other_formulas": [{"formula": "PdAuAl", "space_group": "P-62m", "share_of_atoms": 0.6, "formation_energy_eV_per_atom": -0.622, "structure_is_by_analogy": true}, {"formula": "Au", "share_of_atoms": 0.4}], "energy_above_that_mixture_meV_per_atom": 52}, "notes_on_the_results": {"notes": ["No lower state came from starting with parallel or opposed spins."]}, "run_times": {"relaxation_and_ground_state": ["The learned potential PET-MAD, first guess at the structure, which DFT may not use (10 atoms): 17 s on 4 vCPUs (AMD EPYC).", "r²SCAN single point, 3 runs (10 atoms): from 13 s (225 k-points, light settings) to 17 s (240 k-points, light settings) on 4 vCPUs (AMD EPYC), summing to 44 s.", "r²SCAN single point, 9 runs: from 8 s (10 atoms, 225 k-points, spin-polarised, light settings) to 24 s (20 atoms, 120 k-points, spin-polarised, light settings) on 16 vCPUs (AMD EPYC), summing to 2.1 min.", "r²SCAN relaxation, 2 runs (10 atoms): 15 s (300 k-points, 7 steps) and 17 s (648 k-points, 4 steps) on 16 vCPUs (AMD EPYC).", "r²SCAN single point with band energies (10 atoms, 324 k-points, bands at 389 k-points): 24 s on 16 vCPUs (AMD EPYC).", "r²SCAN single point with density of states (10 atoms, 135 k-points, 1,080-point k-mesh for the density of states): 7 s on 16 vCPUs (AMD EPYC).", "r²SCAN+SOC single point with density of states (10 atoms, 135 k-points, 1,080-point k-mesh for the density of states): 27 s on 16 vCPUs (AMD EPYC).", "Together these used 62 vCPU-minutes."]}}